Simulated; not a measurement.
{"series": "Ca in conducting borides, oxides and phosphides, on a metal's site", "what_changes": "the host", "about": "These values are gathered from the members' own records, and the series may have further members that aren't given here. A pair of members is compared in the methods that have both. The methods disagree on it if two put it in opposite orders, each by more than any stated margin, and it's otherwise too close to tell if one is within that margin. Signs are counted likewise. A percentage is null where the mean size is within the margin. Agreement between methods doesn't show that they're right.", "quantities": [{"quantity": "the solution energy from the guest's element, with the replaced atom going to its own pure element, in eV", "methods_and_checks": [{"for": ["TiB₂ (Ti site)", "ZrB₂ (Zr site)", "NbB₂ (Nb site)", "MoP (Mo site)", "HfB₂ (Hf site)", "TaB₂ (Ta site)", "IrO₂ (Ir site)"], "about": "Calculated in the DFT code at 0 K, at r²SCAN's structures, which began from a learned potential's search. The other methods are single points. These solution energies haven't been checked against measurements."}, {"for": ["RuO₂ (Ru site)"], "about": "The other methods are single points. These solution energies haven't been checked against measurements."}], "members": [{"member": "TiB₂ (Ti site)", "note": "Its own record lists a doubt.", "r²SCAN": 4.08, "PBEsol": 4.09, "RPBE": 4.07, "optB86b-vdW": 3.81}, {"member": "ZrB₂ (Zr site)", "note": "Its own record lists a doubt.", "r²SCAN": 2.56, "PBEsol": 2.68, "RPBE": 2.73, "optB86b-vdW": 2.44}, {"member": "NbB₂ (Nb site)", "note": "Its own record lists a doubt.", "r²SCAN": 0.92, "PBEsol": 1.01, "RPBE": 1.2, "optB86b-vdW": 0.73}, {"member": "MoP (Mo site)", "r²SCAN": 1.53, "PBEsol": 1.68, "RPBE": 1.69, "optB86b-vdW": 1.35}, {"member": "RuO₂ (Ru site)"}, {"member": "HfB₂ (Hf site)", "note": "Its own record lists a doubt.", "r²SCAN": 2.5, "PBEsol": 2.56, "RPBE": 2.54, "optB86b-vdW": 2.29}, {"member": "TaB₂ (Ta site)", "note": "Its own record lists a doubt.", "r²SCAN": 0.29, "PBEsol": 0.34, "RPBE": 0.49, "optB86b-vdW": 0.05}, {"member": "IrO₂ (Ir site)", "r²SCAN": -3.15, "PBEsol": -3.35, "RPBE": -3.64, "optB86b-vdW": -3.55}]}, {"quantity": "the migration barrier of the guest and a vacancy as a pair, along the easiest direction, in eV", "methods_and_checks": [{"for": ["TiB₂ (Ti site)", "ZrB₂ (Zr site)", "NbB₂ (Nb site)", "MoP (Mo site)", "HfB₂ (Hf site)", "TaB₂ (Ta site)", "IrO₂ (Ir site)"], "about": "Calculated in the DFT code at 0 K, at r²SCAN's structures, which began from a learned potential's search. The other methods are single points. In compounds, activation energies were on average 51% off the measured ones, and 9 of 10 were too high. That misses our mark for the values."}, {"for": ["RuO₂ (Ru site)"], "about": "The other methods are single points. In compounds, activation energies were on average 51% off the measured ones, and 9 of 10 were too high. That misses our mark for the values."}], "members": [{"member": "TiB₂ (Ti site)", "note": "Its own record lists a doubt.", "r²SCAN": 5.81, "PBEsol": 5.93, "RPBE": 5.56, "optB86b-vdW": 5.73}, {"member": "ZrB₂ (Zr site)", "note": "Its own record lists a doubt.", "r²SCAN": 5.64, "PBEsol": 5.75, "RPBE": 5.52, "optB86b-vdW": 5.62}, {"member": "NbB₂ (Nb site)", "note": "Its own record lists a doubt.", "r²SCAN": 6.16, "PBEsol": 6.47, "RPBE": 6.03, "optB86b-vdW": 6.16}, {"member": "MoP (Mo site)", "note": "Its own record lists a doubt.", "r²SCAN": 4.01, "PBEsol": 4.11, "RPBE": 3.78, "optB86b-vdW": 3.94}, {"member": "RuO₂ (Ru site)"}, {"member": "HfB₂ (Hf site)", "note": "Its own record lists a doubt.", "r²SCAN": 6.26, "PBEsol": 6.31, "RPBE": 6.03, "optB86b-vdW": 6.15}, {"member": "TaB₂ (Ta site)", "note": "Its own record lists a doubt.", "r²SCAN": 6.41, "PBEsol": 6.69, "RPBE": 6.18, "optB86b-vdW": 6.34}, {"member": "IrO₂ (Ir site)", "note": "Its own record lists a doubt.", "r²SCAN": 4.8, "PBEsol": 4.42, "RPBE": 3.9, "optB86b-vdW": 4.36}]}, {"quantity": "the activation energy at a fixed concentration of vacancies, in eV", "methods_and_checks": [{"for": ["TiB₂ (Ti site)", "ZrB₂ (Zr site)", "NbB₂ (Nb site)", "MoP (Mo site)", "HfB₂ (Hf site)", "TaB₂ (Ta site)", "IrO₂ (Ir site)"], "about": "Calculated in the DFT code at 0 K, at r²SCAN's structures, which began from a learned potential's search. The other methods are single points. In compounds, activation energies were on average 51% off the measured ones, and 9 of 10 were too high. That misses our mark for the values."}, {"for": ["RuO₂ (Ru site)"], "about": "The other methods are single points. In compounds, activation energies were on average 51% off the measured ones, and 9 of 10 were too high. That misses our mark for the values."}], "members": [{"member": "TiB₂ (Ti site)", "note": "Its own record lists a doubt.", "r²SCAN": 6.12, "PBEsol": 6.2, "RPBE": 5.81, "optB86b-vdW": 5.99}, {"member": "ZrB₂ (Zr site)", "note": "Its own record lists a doubt.", "r²SCAN": 6.0, "PBEsol": 6.1, "RPBE": 5.83, "optB86b-vdW": 5.94}, {"member": "NbB₂ (Nb site)", "note": "Its own record lists a doubt.", "r²SCAN": 6.13, "PBEsol": 6.45, "RPBE": 6.0, "optB86b-vdW": 6.13}, {"member": "MoP (Mo site)", "note": "Its own record lists a doubt.", "r²SCAN": 3.71, "PBEsol": 3.86, "RPBE": 3.48, "optB86b-vdW": 3.69}, {"member": "RuO₂ (Ru site)"}, {"member": "HfB₂ (Hf site)", "note": "Its own record lists a doubt.", "r²SCAN": 6.66, "PBEsol": 6.7, "RPBE": 6.36, "optB86b-vdW": 6.5}, {"member": "TaB₂ (Ta site)", "note": "Its own record lists a doubt.", "r²SCAN": 6.4, "PBEsol": 6.7, "RPBE": 6.18, "optB86b-vdW": 6.34}, {"member": "IrO₂ (Ir site)", "note": "Its own record lists a doubt.", "r²SCAN": 4.61, "PBEsol": 4.35, "RPBE": 3.85, "optB86b-vdW": 4.28}]}, {"quantity": "the binding energy of the lowest pair of the guest and a vacancy, positive where they attract, in eV", "methods_and_checks": [{"for": ["TiB₂ (Ti site)", "ZrB₂ (Zr site)", "NbB₂ (Nb site)", "MoP (Mo site)", "HfB₂ (Hf site)", "TaB₂ (Ta site)", "IrO₂ (Ir site)"], "about": "Calculated in the DFT code at 0 K, at r²SCAN's structures, which began from a learned potential's search. The other methods are single points. In compounds, activation energies were on average 51% off the measured ones, and 9 of 10 were too high. That misses our mark for the values."}, {"for": ["RuO₂ (Ru site)"], "about": "The other methods are single points. In compounds, activation energies were on average 51% off the measured ones, and 9 of 10 were too high. That misses our mark for the values."}], "members": [{"member": "TiB₂ (Ti site)", "note": "Its own record lists a doubt.", "r²SCAN": -0.3, "PBEsol": -0.27, "RPBE": -0.25, "optB86b-vdW": -0.26}, {"member": "ZrB₂ (Zr site)", "note": "Its own record lists a doubt.", "r²SCAN": -0.36, "PBEsol": -0.35, "RPBE": -0.31, "optB86b-vdW": -0.32}, {"member": "NbB₂ (Nb site)", "note": "Its own record lists a doubt.", "r²SCAN": 0.04, "PBEsol": 0.02, "RPBE": 0.02, "optB86b-vdW": 0.02}, {"member": "MoP (Mo site)", "note": "Its own record lists a doubt.", "r²SCAN": 0.29, "PBEsol": 0.25, "RPBE": 0.29, "optB86b-vdW": 0.25}, {"member": "RuO₂ (Ru site)"}, {"member": "HfB₂ (Hf site)", "note": "Its own record lists a doubt.", "r²SCAN": -0.4, "PBEsol": -0.39, "RPBE": -0.33, "optB86b-vdW": -0.36}, {"member": "TaB₂ (Ta site)", "note": "Its own record lists a doubt.", "r²SCAN": 0.01, "PBEsol": -0.01, "RPBE": 0.0, "optB86b-vdW": 0.0}, {"member": "IrO₂ (Ir site)", "note": "Its own record lists a doubt.", "r²SCAN": 0.19, "PBEsol": 0.06, "RPBE": 0.05, "optB86b-vdW": 0.08}]}]}